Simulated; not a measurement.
{"formula": "CuMgCr4Se8", "space_group": "F-43m", "property": "magnetic ground state among collinear orders", "method": {"name": "r²SCAN", "program": "dft", "known_error": "On metals of V to Ni other than oxides and halides in our tests, it told rightly whether a magnet has a net moment or is an antiferromagnet in 82 of 96, made strong magnets' net moments 14% too large on average, and gave moments to 13 of 22 that have no magnetic order. Its competing phases and elements may have used one too. Put on one zero, their energies agreed within 0.13 meV per atom in nine of ten, but about one magnetic run in fifty ended in another state."}, "notes": ["The moments are spins alone, and a site's is that within a sphere whose radius is about 0.4 of its atom's shortest bond.", "A label such as Se1 counts that element's sites, in the structure's order.", "The polarisation is averaged over about 0.1 eV.", "Moments that are too large can reverse the polarisation's sign, as they do in iron.", "In our tests r²SCAN made most magnetic metals' net moments too large, a few by over half. A weak moment can be several times too large, and even a large one may not be real.", "Without a U, r²SCAN can turn an insulating sulfide or selenide with moments into a metal, as r²SCAN did GaV₄S₈ in our tests, though most such metals had no gap in HSE06 either."], "caution": "Some of these results are doubtful; see the notes after them.", "structure": {"cell": {"a": 10.555}, "sites": [["Cu", "4a", 0, 0, 0], ["Mg", "4c", 0.25, 0.25, 0.25], ["Cr", "16e", 0.6263, 0.6263, 0.6263], ["Se", "16e", 0.3872, 0.3872, 0.3872], ["Se", "16e", 0.8674, 0.8674, 0.8674]], "relaxed_in": "r²SCAN", "starting_structure": "a calculated one, made by putting other elements into a structure from the Materials Project or the Crystallography Open Database and relaxing it with the learned potential PET-OMat"}, "values": {"magnetic_order": "ferromagnetic", "kind_of_order_is_decided_in_this_method": true, "net_moment_μB_per_formula_unit": 11.15, "magnetisation_T": 0.44, "site_moments_μB": {"Cu": -0.17, "Cr": 2.91, "Se1": -0.13, "Se2": -0.15}, "spin_polarisation_at_fermi_level_percent": 68, "list_of_orders": [{"order": "parallel spins", "energy_meV_per_magnetic_atom": 0}, {"order": "spins opposed in half of the Cr–Cr pairs at 3.69 Å, none at 3.77 Å and half at 6.46 Å", "energy_meV_per_magnetic_atom": 22}, {"order": "spins opposed in 2/3 of the Cr–Cr pairs at 3.69 Å, none at 3.77 Å and 2/3 at 6.46 Å", "energy_meV_per_magnetic_atom": 27}, {"order": "spins opposed in none of the Cr–Cr pairs at 3.69 Å, 2/3 at 3.77 Å and 2/3 at 6.46 Å", "energy_meV_per_magnetic_atom": 33}]}, "ground_state": {"method": "r²SCAN", "program": "dft", "energy_above_hull_meV_per_atom": 16}, "notes_on_the_results": {"notes": ["By their coarse meshes of k-points, the list's energies can be several meV off.", "This is the lowest state found from seven collinear starts. The list's distances and energies, per Cr, are from rougher runs with fewer k-points, on the structure relaxed from parallel spins. With the two compared states relaxed and with the full k-points, the best other state lies 19.7 meV per Cr higher. The list leaves out further states, from +55 up.", "The ground state's Fermi level lies about 0.3 eV below a gap of about 0.8 eV, with 1 hole between them for every 14 atoms. It isn't a half-metal: the minority spin has a gap of 1.32 eV, but the Fermi level lies 0.13 eV below it."]}}